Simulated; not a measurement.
{"formula": "AuAl", "space_group": "Pnma", "property": "electric field gradients and quadrupole couplings", "method": {"name": "r²SCAN", "program": "dft", "known_error": "These runs use's own PAW data, which differ from the ground state's."}, "notes": ["The gradients are for atoms at rest. Vzz is the tensor's principal value of largest size. A coupling is the size of eQVzz/h, for the isotope's tabulated quadrupole moment Q (Stone, IAEA, INDC(NDS)-0833, 2021).", "Spin–orbit coupling is left out, which can move the gradients at and beside Au. In our tests it moved some heavy elements' by next to nothing, and Bi's in Bi₂Se₃ by over half."], "caution": "Some of these results are doubtful; see the notes after them.", "values": {"sites": {"Au": {"Vzz_1e21_V_per_m2": -15.2, "asymmetry": 0.28, "Vzz_axis": "along c", "isotope": "197Au", "quadrupole_coupling_size_MHz": 201, "highest_NQR_line_MHz": 102}, "Al": {"Vzz_1e21_V_per_m2": -1.18, "asymmetry": 0.51, "isotope": "27Al", "quadrupole_coupling_size_MHz": 4.19, "highest_NQR_line_MHz": 1.2}}}, "structure": {"cell": {"a": 6.195, "b": 3.568, "c": 6.247}, "sites": [["Au", "4c", 0.0076, 0.25, 0.1875], ["Al", "4c", 0.1767, 0.25, 0.5737]], "relaxed_in": "r²SCAN", "starting_structure": "a calculated one from the Alexandria database"}, "ground_state": {"method": "r²SCAN", "program": "dft", "energy_above_hull_meV_per_atom": 5, "magnetic_order": "none"}, "notes_on_the_results": {"notes": ["By Löwdin's projections in the DFT code, Au's d orbitals hold 9.57 electrons, and dxy + dx²−y² − (dxz + dyz)/2 − dz² is +0.03, with z along the axis of Vzz. These counts move charge from anions to cations, so they compare only between sites with like neighbours, and to about 0.03 electron. A positive imbalance makes Vzz more positive, but uneven p orbitals, which aren't counted, often outweigh it.", "The gradient at Au is less sure than the known error says. Those of linear gold(I) were 11 to 38% too small, and those of square-planar gold(III) up to 1.9 mm/s off, most of all where the measured one is near zero.", "At Al, a coarser mesh of k-points may change the gradient by up to a quarter, or by 0.04 × 10²¹ V/m² where it is small."]}, "run_times": {"this_property": ["r²SCAN single point with electric field gradients (8 atoms, 2,904 k-points): 65 s on 4 vCPUs (Intel Xeon).", "r²SCAN single point with electric field gradients on a coarser k-mesh as a check (8 atoms, 1,260 k-points): 55 s on 4 vCPUs (Intel Xeon).", "r²SCAN single point (8 atoms, 648 k-points): 21 s on 4 vCPUs (AMD EPYC).", "Together these used 9.4 vCPU-minutes."]}}